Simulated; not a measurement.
{"formula": "CaYGaO4", "space_group": "Pnma", "property": "surface energy and band edges", "of": {"face": "(1 0 0)", "terminations": ["O, with 2 Ca at 0.60 Å beneath it as cut", "GaO, with 2 O at 0.81 Å beneath it as cut"]}, "method": {"name": "r²SCAN on a slab, with HSE06 for the band edges that are marked so", "program": "dft", "known_error": "In our tests on ten faces, ionisation energies were on average 0.4 eV off in HSE06 and 0.8 in r²SCAN, and up to 1.1 and 1.7 too low (MgO), and seven faces' affinities 0.3 and 0.4 eV off on average, and up to 0.9 and 1.2; the surface energy is untested."}, "notes": ["The band edges are the crystal's own, and leave out the face's states in the gap, which either side may hold.", "The cut breaks 11.5 Ca–O (2.31 to 2.41 Å), 2.9 Ga–O (1.87 Å) and 2.9 Y–O (2.22 Å) bonds per nm², for the two new faces together.", "The slab's two sides differ, so its energy and stress are their means, and any pair of numbers is in the order of the terminations.", "The slab is bare and stoichiometric. A learned potential (PET-OMat) chose its cut and starting positions, from which r²SCAN relaxed it, with its middle held. A reconstruction may have been missed.", "The remaining notes are on the crystal's structure and ground state.", "The gap in r²SCAN is typically 20 to 30% too narrow, by our tests."], "values": {"mean_surface_energy_J_per_m2": 1.47, "ionisation_energy_eV": [5.58, 6.96], "electron_affinity_eV": [1.27, 2.66], "ionisation_energy_hse06_eV": [6.3, 7.68], "electron_affinity_hse06_eV": [0.92, 2.3], "filled_surface_states_above_valence_top_eV": 0.56, "empty_surface_states_below_conduction_bottom_eV": 0.34, "mean_tensile_surface_stress_averaged_over_directions_N_per_m": -0.1, "outer_atoms_move_out_from_slab_middle_A": [{"O": -0.03}, {"O": -0.02, "Ga": -0.35}]}, "structure": {"cell": {"a": 11.355, "b": 6.56, "c": 5.284}, "sites": [["Ca", "4a", 0, 0, 0], ["Y", "4c", 0.2221, 0.25, 0.497], ["Ga", "4c", 0.4032, 0.25, 0.941], ["O", "4c", 0.0525, 0.25, 0.7068], ["O", "4c", 0.3994, 0.25, 0.2826], ["O", "8d", 0.1699, 0.5323, 0.2713]], "relaxed_in": "r²SCAN", "starting_structure": "a calculated one from the Materials Cloud three-dimensional crystals database, as copied in the data set Massive Atomic Diversity", "slab": {"atoms": 56, "thickness_A": 22.7, "surface_cell": {"a": 5.28, "b": 6.56, "gamma": 90.0}}}, "ground_state": {"method": "r²SCAN", "program": "dft", "energy_above_hull_meV_per_atom": 0, "magnetic_order": "none"}, "run_times": {"this_property": ["The learned potential PET-OMat, first guess at the structure, which DFT may not use (28 atoms): 12 s on 4 vCPUs (AMD EPYC).", "The learned potential PET-OMat, screening and relaxations of candidate slabs, 4 runs (at most 128 atoms): from 2.1 min (1 face) to 19 min (14 faces) on 16 vCPUs (AMD EPYC), summing to 27 min.", "r²SCAN relaxation in a fixed cell, 6 runs (cell with vacuum): from 17 s (28 atoms, 12 k-points, 6 steps) to 66 s (168 atoms, 3 k-points, 5 steps) on 16 vCPUs (AMD EPYC), summing to 4.0 min.", "r²SCAN single point, 8 runs (cell with vacuum): from 16 s (56 atoms, 6 k-points) to 2.5 min (168 atoms, 8 k-points) on 16 vCPUs (AMD EPYC), summing to 6.5 min.", "r²SCAN single point, 5 runs (28 atoms): from 15 s (48 k-points) to 41 s (64 k-points) on 4 vCPUs (AMD EPYC), summing to 2.4 min.", "r²SCAN single point with band energies, 3 runs (cell with vacuum): from 58 s (56 atoms, 16 k-points, bands at 22 k-points) to 4.2 min (168 atoms, 8 k-points, bands at 10 k-points) on 16 vCPUs (AMD EPYC), summing to 6.7 min.", "r²SCAN single point with band energies, 2 runs (28 atoms, bands at 1 k-point): 12 s (18 k-points) and 12 s (16 k-points) on 4 vCPUs (AMD EPYC).", "HSE06 single point, 4 runs: from 17 s (28 atoms, 18 k-points) to 2.6 min (112 atoms, 2 k-points, cell with vacuum) on 16 vCPUs (AMD EPYC), summing to 5.7 min.", "Together these used 14 vCPU-hours.", "These runs were for 3 cuts of its faces together."]}}